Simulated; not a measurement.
{"formula": "MgH2", "space_group": "Pbca", "property": "relaxed structure and formation energy", "method": {"name": "r²SCAN", "program": "dft", "known_error": "On compounds other than oxides and halides in our tests, it missed measured formation enthalpies by 0.06 eV per atom and volumes by 1.6% on average. Its competing phases and elements may have used any of our builds. Put on one zero, their energies agreed within 0.13 meV per atom in nine of ten, but about one magnetic run in fifty ended in another state."}, "notes": ["A learned potential took the relaxation's first steps, and DFT finished it. No distortion of lower symmetry was looked for, except any that an order of spins or orbitals brings, so the crystal may be unstable against one.", "The hull is built from a list of measured and predicted phases of these elements, in the same method. Most of those were relaxed by a learned potential and then loosely by DFT, which in a few left the potential's cell as it was.", "The formation energy leaves out zero-point energy, which matters with so much hydrogen.", "A label such as H1 counts that element's sites, in the structure's order.", "The formation energy is relative to hcp Mg and H₂ molecules.", "The list of phases keeps few compounds that are far from stable, so others may well be bound, and the lowest mixture would then be lower.", "The gap in r²SCAN is typically 20 to 30% too narrow, by our tests."], "values": {"formation_energy_eV_per_atom": -0.219, "energy_above_hull_meV_per_atom": 47, "cohesive_energy_eV_per_atom": 2.35, "band_gap_eV": 2.58, "gap_is_direct": true, "least_direct_gap_eV": 2.58, "density_g_per_cm3": 1.63, "volume_Å3_per_atom": 8.95, "magnetic_order": "none", "dimensions_of_bonding": 3, "is_polar": false, "nearest_neighbours_Å": {"Mg–H": 1.9}, "neighbours": {"Mg": "7 H at 1.90 to 2.16 Å", "H1": "4 Mg at 1.99 to 2.16 Å", "H2": "3 Mg (1 at 1.90, 1 at 1.95 and 1 at 2.05 Å)"}, "shortest_distances_of_other_pairs_Å": {"Mg–Mg": 3.07}, "lowest_mixture_of_other_formulas": [{"formula": "H2", "share_of_atoms": 0.667}, {"formula": "Mg", "share_of_atoms": 0.333}], "energy_above_that_mixture_meV_per_atom": -219}, "measured": ["Measured on MgH2 (P42/mnm): cohesive energy 658.3 kJ/mol (298 K).", "Measured on MgH2 (P42/mnm): cohesive energy 2.27 eV per atom.", "Measured on MgH2 (P42/mnm): cohesive energy 658.3 kJ/mol, or 2.274 eV per atom (298 K).", "Measured on MgH2 (tetragonal, P42/mnm): density 1.45 g/cm³ (298 K).", "Measured on MgH2 (P42/mnm): density 1.45 g/cm³.", "Measured on MgH2 (P42/mnm): density 1.44 g/cm³.", "Measured on MgH2 (P42/mnm): formation enthalpy -75.3 kJ/mol (298.15 K).", "Measured on MgH2 (P42/mnm): formation enthalpy -74.6 kJ/mol.", "Measured on MgH2 (P42/mnm): volume 10.27 Å³/atom (diffraction)."], "structure": {"cell": {"a": 4.743, "b": 9.294, "c": 4.87}, "sites": [["Mg", "8c", 0.2259, 0.117, 0.0305], ["H", "8c", 0.0129, 0.5255, 0.7578], ["H", "8c", 0.1605, 0.7041, 0.3782]], "relaxed_in": "r²SCAN", "before_relaxation": {"source": "a calculated one from the Materials Project", "space_group": "Pbca", "cell": {"a": 4.722, "b": 9.306, "c": 4.87}, "sites": [["Mg", "8c", 0.2252, 0.1178, 0.0286], ["H", "8c", 0.0114, 0.5252, 0.7578], ["H", "8c", 0.1637, 0.7038, 0.3777]]}}, "notes_on_the_results": {"notes": ["Through its 7 H, Mg shares edges with 6 Mg, and corners with 6 Mg.", "The crystal lies 47 meV per atom above another structure of this formula, a measured one (COD 4124639) in space group P4_2/mnm. That structure has a formation energy of −0.265 eV per atom and 10.0 Å³ per atom, and is listed with 6 atoms in its primitive cell. On its own mesh of k-points, that structure's gap is 4.5 eV in r²SCAN.", "No moments survive from a start with parallel spins.", "The band gap is direct, at Γ."]}, "run_times": {"relaxation_and_ground_state": ["r²SCAN single point, 2 runs (24 atoms): 9 s (48 k-points, spin-polarised) and 14 s (180 k-points) on 4 vCPUs (Intel Xeon).", "r²SCAN relaxation (24 atoms, 48 k-points, 6 steps): 8 s on 4 vCPUs (Intel Xeon 6975P-C).", "r²SCAN single point with band energies, 2 runs (24 atoms, 48 k-points): 7 s (bands at 4 k-points) and 25 s (bands at 86 k-points) on 4 vCPUs (Intel Xeon).", "Together these used 4.2 vCPU-minutes."]}}